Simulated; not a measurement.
{"formula": "ZrAuZn", "space_group": "P-62m", "property": "relaxed structure and formation energy", "method": {"name": "r²SCAN", "program": "our DFT code", "known_error": "On alloys and other crystals with few anions or none in our tests, it missed measured formation enthalpies by 0.05 eV per atom and volumes by 1.5% on average. Its competing phases and elements may have used any of our builds. Put on one zero, their energies agreed within 0.13 meV per atom in nine of ten, but about one magnetic run in fifty ended in another state."}, "notes": ["A learned potential took the relaxation's first steps, and DFT finished it. No distortion of lower symmetry was looked for, except any that an order of spins or orbitals brings, so the crystal may be unstable against one.", "The values with spin–orbit coupling rest on a further run, with no atom moved. All the others leave it out. In our tests on six compounds, our DFT code and VASP differed by 0.01 eV per atom on average in the coupling's effect on the formation energy.", "The hull is built from a list of measured and predicted phases of these elements, in the same method. Most of those were relaxed by a learned potential and then loosely by DFT, which in a few left the potential's cell as it was.", "In our tests the cohesive energies of 22 transition metals missed by 0.4 eV per atom on average, and a compound carries its elements' errors in proportion.", "The states at the Fermi level are averaged over about 0.1 eV.", "A label such as Au1 counts that element's sites, in the structure's order.", "The formation energy is relative to ω-Zr (lower in r²SCAN than its usual form), fcc Au and hcp Zn."], "structure": {"cell": {"a": 7.263, "c": 3.58}, "sites": [["Zr", "3f", 0.3952, 0, 0], ["Au", "1a", 0, 0, 0], ["Au", "2d", "1/3", "2/3", 0.5], ["Zn", "3g", 0.7311, 0, 0.5]], "relaxed_in": "r²SCAN", "before_relaxation": {"source": "a calculated one from the Open Quantum Materials Database", "space_group": "P-62m", "cell": {"a": 7.443, "c": 3.483}, "sites": [["Zr", "3f", 0.3877, 0, 0], ["Au", "1a", 0, 0, 0], ["Au", "2d", "1/3", "2/3", 0.5], ["Zn", "3g", 0.7236, 0, 0.5]]}}, "values": {"formation_energy_eV_per_atom": -0.527, "energy_above_hull_meV_per_atom": 9, "cohesive_energy_eV_per_atom": 4.06, "band_gap_eV": 0.0, "states_at_fermi_level_per_eV_per_atom": 0.36, "unenhanced_sommerfeld_coefficient_mJ_per_K2_per_mol_of_atoms": 0.84, "density_g_per_cm3": 10.77, "volume_Å3_per_atom": 18.17, "magnetic_order": "none", "formation_energy_with_spin_orbit_eV_per_atom": -0.566, "band_gap_with_spin_orbit_eV": 0.0, "states_at_fermi_level_with_spin_orbit_per_eV_per_atom": 0.32, "dimensions_of_bonding": 3, "is_polar": false, "nearest_neighbours_Å": {"Au–Zn": 2.65, "Zr–Au": 2.86}, "neighbours": {"Zr": "5 Au (4 at 2.86 and 1 at 2.87 Å), 6 Zn (2 at 3.03 and 4 at 3.11 Å) and 2 Zr at 3.58 Å", "Au1": "6 Zn at 2.65 Å and 3 Zr at 2.87 Å", "Au2": "3 Zn at 2.69 Å and 6 Zr at 2.86 Å", "Zn": "4 Au (2 at 2.65 and 2 at 2.69 Å) and 6 Zr (2 at 3.03 and 4 at 3.11 Å)"}, "shortest_distances_of_other_pairs_Å": {"Zn–Zn": 3.38, "Au–Au": 3.58}, "lowest_mixture_of_other_formulas": [{"formula": "Zr3Au4Zn2", "space_group": "C2/m", "share_of_atoms": 0.75, "formation_energy_eV_per_atom": -0.575, "structure_is_from": "Alexandria"}, {"formula": "ZrZn2", "space_group": "Fd-3m", "share_of_atoms": 0.25, "formation_energy_eV_per_atom": -0.374, "structure_is_from": "the Materials Project"}], "energy_above_that_mixture_meV_per_atom": -2}, "notes_on_the_results": {"notes": ["The crystal lies 9 meV per atom above another structure of this formula, one from Alexandria in space group P6_3/mmc. That structure has a formation energy of −0.536 eV per atom and 17.5 Å³ per atom, and is listed with 6 atoms in its primitive cell. On its own mesh of k-points, that structure's gap is zero in r²SCAN.", "No lower state came from starting with parallel or opposed spins. The first, coarse run had moments, which died in the relaxation."]}, "run_times": {"relaxation_and_ground_state": ["The learned potential PET-MAD, first guess at the structure, which DFT may not use (9 atoms): 8 s on 4 vCPUs (AMD EPYC).", "Our DFT code, r²SCAN single point, 9 runs: from 17 s (9 atoms, 250 k-points, light settings) to 61 s (18 atoms, 5×5×5 k-mesh, spin-polarised, light settings) on 4 vCPUs (Intel Xeon), summing to 5.1 min.", "Our DFT code, r²SCAN single point, 3 runs (18 atoms, 180 k-points, spin-polarised, light settings): 39 to 41 s each on 16 vCPUs (Intel Xeon), summing to 2.0 min.", "Our DFT code, r²SCAN relaxation, 2 runs (9 atoms, 275 k-points, spin-polarised, 8 steps): 21 to 43 s each on 16 vCPUs (Intel Xeon).", "Our DFT code, r²SCAN single point with band energies (9 atoms, 396 k-points, bands at 132 k-points): 24 s on 16 vCPUs (Intel Xeon).", "Our DFT code, r²SCAN single point with density of states (9 atoms, 128 k-points, 1,024-point k-mesh for the density of states): 30 s on 4 vCPUs (Intel Xeon).", "Our DFT code, r²SCAN+SOC single point with density of states (9 atoms, 128 k-points, 1,024-point k-mesh for the density of states): 22 s on 16 vCPUs (Intel Xeon).", "Together these used 84 vCPU-minutes."]}}